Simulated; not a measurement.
{"formula": "TiRhIr2", "space_group": "P4/mmm", "property": "optical response and colour of a metal", "method": {"name": "r²SCAN", "program": "dft", "known_error": "In our tests on 21 metals, its reflectance near 633 nm missed the measured one by 4 percentage points in the median, but by 19 to 28 in copper, TiN and AuAl₂, and in an earlier test by 38 in VN."}, "notes": ["The spectrum is that of independent particles, without local fields or spin–orbit coupling. The free electrons' damping isn't calculated, but taken as 0.1 eV. The transitions between bands are smeared by 0.1 eV, and their lifetimes, which would smooth peaks and dips, are left out.", "A reflectance is a flat surface's at normal incidence, and the colour is that of its mirror reflection in daylight. They and ε are means over polarisations. The film is free-standing and has that mean ε, and the sunlight is AM1.5G. The sphere is far smaller than the wavelength, and a value for a range is a mean over photon energy.", "The lowest plasmon is taken as the first energy at which ε₁ rises through zero with an ε₂ under 2, or under 5 if that zero is sharp. The strongest peak of energy loss can lie far higher. Over 8 eV ε₁ often grazes zero, so the plasmon can be many eV wide, and another zero could have counted. Its energy hasn't been tested against measurement."], "values": {"unscreened_plasma_energy_of_free_electrons_eV": 6.14, "least_unscreened_plasma_energy_over_polarisations_eV": 5.6, "polarisation_of_plasmon_and_onset": "across c", "lowest_plasmon_eV": 12.08, "interband_onset_eV": null, "reflectance_percent": {"450 nm": 67, "550 nm": 64, "633 nm": 61, "650 nm": 60}, "permittivity_at_633_nm": {"ε1": 17, "ε2": 42}, "interband_ε2": {"0.5 eV": 40, "0.75 eV": 27, "1 eV": 45, "1.25 eV": 40, "1.5 eV": 26, "2 eV": 41, "3 eV": 38, "5 eV": 7.6}, "colour_CIELAB": {"L*": 84, "a*": -1, "b*": -3, "C*": 3}, "sunlight_absorbed_by_an_opaque_piece_percent": 35, "daylight_through_a_10_nm_film_percent": 8, "width_of_hyperbolic_range_eV": 0.0, "absorption_of_a_small_sphere_in_water_um2_per_um3": {"400 to 700 nm": 5.7, "700 to 1350 nm": 3.8}, "mean_interband_ε2_from_800_to_2500_nm": 35}, "structure": {"cell": {"a": 3.84, "c": 3.842}, "sites": [["Ti", "1a", 0, 0, 0], ["Rh", "1c", 0.5, 0.5, 0], ["Ir", "2e", 0, 0.5, 0.5]], "relaxed_in": "r²SCAN", "starting_structure": "a calculated one from the Open Quantum Materials Database"}, "ground_state": {"method": "r²SCAN", "program": "dft", "energy_above_hull_meV_per_atom": 0, "magnetic_order": "none"}, "notes_on_the_results": {"notes": ["The free electrons' plasma energy is 6.14 eV (6.4 across c and 5.6 along c). The plasmon is given for light polarised across c, where the crystal conducts best. That polarisation's ε₁ first rises through zero at 0.88 eV, but with an ε₂ of 45 that is too damped to count as a plasmon. The lowest zero that is sharp, or has little loss, is the plasmon at 12.08 eV.", "Up to 8 eV, the mean ε₂ of the transitions between bands has local peaks of 43 at 1.1 eV and 48 at 2.4 eV. For light polarised across c, the ε₂ of the transitions between bands is already over 1 at 0.3 eV, the lowest energy that is looked at, so no onset is given. A clear window, in which it stays under 1 just above the plasmon, is looked for only where the plasmon lies under 5 eV.", "At 633 nm, depending on the polarisation, it reflects 59% across c and 64% along c, a contrast of 5 points.", "Between 0.5 and 5 eV, a small sphere of it in water absorbs with its most prominent peak at 1.53 eV, where its cross-section for each volume is 6.3 μm² per μm³ and ε is 1.8 + 21i for the polarisation that absorbs most. By 5 eV that cross-section has risen further, to 51. The sphere's plasmon needs ε₁ near −3.5 and a small ε₂.", "From 0.96 eV to 1.50 eV, ε₁ is negative for one polarisation and positive for another, and that is the widest of several such stretches. But to count as hyperbolic it has to be larger in size than ε₂ in both, and no such range is 0.05 eV wide. Within that stretch it comes nearest at 1.24 eV, where ε is −14 + 39i across c and 28 + 49i along c."]}, "run_times": {"this_property": ["r²SCAN single point with independent-particle optics (4 atoms, 1,008 k-points, 252-point k-mesh for the optics, 72 bands, k·p interpolation between the k-points): 47 s on 4 vCPUs (AMD EPYC)."]}}